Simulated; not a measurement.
{"material": "amorphous Sb₁₁Se₈₉", "family": "selector and phase-change alloys", "design": {"base": "Se", "second": "Sb", "second_percent": 11, "third": null, "third_percent": 0, "fourth": null, "fourth_percent": 0}, "nominal_atomic_percent": {"Sb": 11.0, "Se": 89.0}, "method": "One cell of this glass. A learned potential (a NEP) made a melt of about 100 atoms at 1400 K. The DFT code then cooled it on r²SCAN+rVV10's own forces, from 1200 to 300 K at 14 K/ps under 0.3 GPa, at Γ, with large-core PAW datasets, a cutoff of 300 eV, a smearing of 0.15 eV, steps of 10 fs and a loose convergence of the electrons. It then relaxed the atoms and the volume at 0 K, with its usual datasets. One cell's values scatter about the glass's. The load was chosen to bring six trial glasses near their measured densities when a learned potential cooled them. So fast a quench leaves more disorder than a real glass has, and the composition may really crystallise or unmix. The DFT code calculated the cells in r²SCAN+rVV10 at Γ, without spin. A cell counts as relaxed if no force is over 0.15 eV/Å. A learned potential proposes how the ions follow a strain or a field, and directions in which it slides are pinned. That can leave one cell's modulus a fifth too high. The moduli are Voigt's averages, an upper bound. Neighbours are counted within 0.4 Å of the sum of their covalent radii but not across four-membered rings, and their means are over the atoms. The mean bond length averages each kind of bond's median. The formation energy is from the elements' crystals, in the same build and at the same cutoff but on their own k-meshes, with no correction. The electrons' responses are plain r²SCAN's. ε∞ and the Born charges are by perturbation theory, on a shifted 2×2×2 mesh. The spectrum is the DFT code's, of independent electrons on a 2×2×2 mesh, with the empty bands raised by HSE06's shift. Tauc's line is fitted where α is 100,000 to 400,000 per cm. The index is at 1550 nm, from that spectrum alone. The index leaves out the defects' absorption, below the Tauc gap or under 0.25 eV in r²SCAN. From that cut up to the foot of the range of Tauc's fit, or to 0.2 eV above the cut if that is higher, ε₂ is capped by a curve of Tauc's form, (1 − cut/E)², which is scaled to meet the spectrum there, so that ε₂ falls to zero with no step. That shape is a choice. The cut, and the share of ε₂ that the cap keeps, are the whole glass's. A nearly gapless cell's index can be a fifth from the others'. In plain r²SCAN this cell's gap is 1.16 eV at Γ, but 1.06 eV on the spectrum's mesh, so a gap at Γ overstates its band gap.", "check_against_measurements": "None of these values has been checked against measurements.", "atoms_in_the_cell": {"Sb": 10, "Se": 87}, "density_g_per_cm3": 4.545, "youngs_modulus_gpa": null, "mean_coordination": 2.103, "mean_bond_length_angstrom": 2.434, "formation_energy_ev_per_atom": 0.025, "static_dielectric_constant": 10.608, "refractive_index": 2.821, "tauc_gap_ev": null, "bulk_modulus_gpa": null, "shear_modulus_gpa": null, "electronic_dielectric_constant": 8.151, "hse06_gap_between_levels_at_gamma_ev": 1.669, "failures": [], "structure_relaxed_by_dft": {"cubic_cell_side_angstrom": 14.35, "positions_angstrom": {"Sb": [[11.32, 10.389, 0.427], [3.746, 7.892, 8.951], [4.658, 1.843, 12.296], [1.945, 6.491, 13.139], [5.354, 4.754, 9.947], [13.637, 1.932, 0.454], [0.862, 0.378, 3.786], [14.081, 12.209, 6.242], [1.355, 9.03, 2.375], [9.468, 8.727, 9.315]], "Se": [[7.028, 13.52, 11.942], [0.575, 7.7, 11.302], [4.155, 6.736, 3.203], [5.253, 9.728, 5.149], [12.383, 11.148, 9.696], [11.516, 12.559, 6.807], [2.717, 12.569, 14.079], [7.394, 2.591, 3.841], [8.155, 10.13, 2.719], [3.447, 8.38, 14.248], [3.888, 11.021, 6.494], [12.843, 4.456, 0.487], [4.835, 6.799, 0.991], [6.523, 12.805, 6.194], [5.054, 12.35, 14.168], [13.451, 9.702, 3.668], [13.455, 10.979, 11.798], [11.98, 1.316, 8.259], [7.166, 3.799, 1.878], [8.665, 2.385, 11.652], [8.638, 4.779, 6.533], [10.225, 11.404, 5.201], [9.403, 14.157, 0.92], [10.156, 6.882, 13.304], [8.032, 7.117, 12.33], [3.348, 14.08, 4.191], [11.932, 7.921, 9.004], [10.851, 0.172, 2.709], [11.734, 8.707, 2.389], [2.102, 9.384, 6.144], [4.057, 3.275, 0.006], [13.212, 13.19, 12.553], [0.312, 13.803, 8.277], [14.1, 1.82, 10.929], [8.612, 8.326, 6.889], [9.132, 5.066, 1.592], [6.637, 4.099, 5.517], [10.793, 12.96, 10.079], [10.836, 13.074, 12.408], [3.664, 1.948, 5.021], [4.469, 5.69, 7.696], [13.726, 3.893, 10.003], [5.352, 1.414, 8.333], [6.627, 0.812, 6.514], [3.35, 3.089, 10.44], [10.899, 2.843, 12.383], [12.531, 6.464, 5.641], [2.141, 11.679, 10.402], [1.355, 6.865, 9.27], [0.995, 2.318, 12.875], [6.196, 11.03, 9.384], [7.448, 7.94, 3.228], [5.701, 14.33, 1.081], [9.246, 6.472, 3.482], [2.584, 13.474, 8.588], [1.347, 2.211, 1.961], [9.823, 1.336, 7.379], [8.393, 6.485, 10.081], [1.707, 4.757, 5.084], [8.904, 3.308, 8.321], [13.145, 2.861, 6.858], [0.361, 10.033, 7.57], [11.786, 4.669, 11.295], [14.28, 13.122, 1.936], [0.522, 6.691, 5.758], [7.482, 11.317, 11.319], [8.23, 0.499, 10.31], [10.45, 9.114, 5.696], [0.274, 9.674, 0.12], [11.14, 3.552, 3.692], [12.242, 12.586, 3.032], [11.865, 5.883, 7.826], [7.478, 13.536, 2.273], [3.715, 10.27, 11.186], [4.558, 6.873, 11.244], [8.691, 10.095, 0.452], [11.311, 8.822, 12.645], [12.566, 1.99, 4.748], [14.183, 7.32, 0.232], [12.805, 4.945, 2.779], [2.396, 5.092, 2.895], [3.179, 1.95, 7.266], [5.948, 3.993, 13.066], [7.869, 11.878, 7.83], [4.875, 10.632, 2.909], [2.642, 11.327, 2.893], [2.236, 13.605, 12.05]]}}, "notes_on_the_results": {"why_null": "Values of tauc_gap_ev that aren't known to be sound are left out. Values of youngs_modulus_gpa, bulk_modulus_gpa and shear_modulus_gpa that aren't known to be sound are left out."}, "run_times": ["melt and quench on a learned NEP in LAMMPS, and an anneal on PET-MAD-S 1.6, of which only 4 hot melts are used here, 6 runs (97 to 104 atoms): 907 to 1,005 s each on 4 vCPUs (AMD EPYC).", "r²SCAN+rVV10 dynamics in the DFT code, for one of a quench's four stages, 16 runs (97 to 104 atoms): 2,729 to 6,317 s each on 16 vCPUs (Intel Xeon).", "r²SCAN+rVV10 relaxation, 4 runs (97 to 104 atoms): 154 to 440 s each on 8 vCPUs (AMD EPYC, Intel Xeon).", "r²SCAN+rVV10 elastic constants in the DFT code, with the ions' moves proposed by the learned potential PET-MAD-S 1.6, 4 runs (97 to 104 atoms): 200 to 501 s each on 16 vCPUs (AMD EPYC, Intel Xeon).", "r²SCAN optical spectrum and HSE06 levels in the DFT code, 4 runs (97 to 104 atoms): 243 to 378 s each on 16 vCPUs (Intel Xeon).", "r²SCAN response to a field in the DFT code, 4 runs (97 to 104 atoms): 387 to 1,143 s each on 16 vCPUs (AMD EPYC, Intel Xeon).", "r²SCAN+rVV10 force constants in the DFT code, along moves proposed by the learned potential PET-MAD-S 1.6, 4 runs (97 to 104 atoms): 132 to 204 s each on 16 vCPUs (AMD EPYC, Intel Xeon)."]}